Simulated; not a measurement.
{"formula": "Ca2ZnBiSb", "space_group": "Cmc2_1", "property": "electric field gradients and quadrupole couplings", "method": {"name": "r²SCAN+rVV10", "program": "dft", "known_error": "In our tests on 74 crystals, 83 quadrupole couplings of various elements lay typically 10% from the measured ones, and within 25% four times in five, though small ones can be far off."}, "notes": ["The gradients are for atoms at rest. Vzz is the tensor's principal value of largest size. A coupling is the size of eQVzz/h, for the isotope's tabulated quadrupole moment Q (Stone, IAEA, INDC(NDS)-0833, 2021, and for Bi arXiv:2503.19488). A site's number counts its element's sites in the structure's order. The gradients are calculated with harder PAW data than usual, which can change the gradients at elements other than Bi by about a tenth.", "Spin–orbit coupling is left out, which can move the gradients at and beside Bi and Sb. In our tests it moved some heavy elements' by next to nothing, and Bi's in Bi₂Se₃ by over half.", "The remaining notes are on the crystal's structure and ground state.", "Without spin–orbit coupling, the gap in r²SCAN+rVV10 of a compound of Pb, Bi or Po can be far wider than the real one, as it is in PbTe and Bi₂Te₃.", "With spin–orbit coupling a gap in r²SCAN+rVV10 is usually too narrow, so it needn't be nearer the real one than the gap without."], "structure": {"cell": {"a": 4.579, "b": 17.199, "c": 7.186}, "sites": [["Ca", "4a", 0, 0.0167, 0], ["Ca", "4a", 0, 0.1993, 0.2861], ["Zn", "4a", 0, 0.4101, 0.16], ["Bi", "4a", 0, 0.1705, 0.7607], ["Sb", "4a", 0, 0.4324, 0.779]], "relaxed_in": "r²SCAN+rVV10", "starting_structure": "a calculated one from the Open Quantum Materials Database"}, "values": {"sites": {"Ca1": {"Vzz_1e21_V_per_m2": 1.09, "asymmetry": 0.03, "isotope": "43Ca", "quadrupole_coupling_size_MHz": 1.07, "highest_NQR_line_MHz": 0.23}, "Ca2": {"Vzz_1e21_V_per_m2": 1.55, "asymmetry": 0.12, "isotope": "43Ca", "quadrupole_coupling_size_MHz": 1.52, "highest_NQR_line_MHz": 0.326}, "Zn": {"Vzz_1e21_V_per_m2": 1.86, "asymmetry": 0.35, "isotope": "67Zn", "quadrupole_coupling_size_MHz": 5.48, "highest_NQR_line_MHz": 1.61}, "Bi": {"Vzz_1e21_V_per_m2": -34.5, "asymmetry": 0.24, "Vzz_axis": "at 83° to its shortest bond (to Zn)", "isotope": "209Bi", "quadrupole_coupling_size_MHz": 352, "highest_NQR_line_MHz": 58.4}, "Sb": {"Vzz_1e21_V_per_m2": 15.6, "asymmetry": 0.8, "isotope": "121Sb", "quadrupole_coupling_size_MHz": 205, "highest_NQR_line_MHz": 56.1}}}, "ground_state": {"method": "r²SCAN+rVV10", "program": "dft", "energy_above_hull_meV_per_atom": 0, "magnetic_order": "none"}, "notes_on_the_results": {"notes": ["By Löwdin's projections, Bi's p orbital along the axis of Vzz holds 1.51 electrons, and the two across it 1.41 each on average. These counts move charge from anions to cations, so they compare only between sites with like neighbours, and to about 0.03 electron. In our tests an imbalance of under 0.2 electron followed the gradient poorly."]}, "run_times": {"this_property": ["r²SCAN+rVV10 single point with electric field gradients (10 atoms, 160 k-points, 800 eV cutoff): 91 s on 4 vCPUs (AMD EPYC).", "r²SCAN+rVV10 single point (10 atoms, 160 k-points): 42 s on 4 vCPUs (AMD EPYC).", "Together these used 8.9 vCPU-minutes."]}}